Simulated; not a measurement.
{"formula": "HfFe6Ga6", "space_group": "Immm", "property": "magnetic ground state among collinear orders", "method": {"name": "r²SCAN", "program": "dft", "known_error": "On metals of V to Ni other than oxides and halides in our tests, it told rightly whether a magnet has a net moment or is an antiferromagnet in 82 of 96, made strong magnets' net moments 14% too large on average, and gave moments to 13 of 22 that have no magnetic order. Its competing phases and elements may have used one too. Put on one zero, their energies agreed within 0.13 meV per atom in nine of ten, but about one magnetic run in fifty ended in another state."}, "notes": ["The moments are spins alone, and a site's is that within a sphere whose radius is about 0.4 of its atom's shortest bond.", "A label such as Fe1 counts that element's sites, in the structure's order.", "The values with spin–orbit coupling rest on a further run, with no atom moved and the spins started along c. All the others leave it out.", "The polarisation is averaged over about 0.1 eV.", "Moments that are too large can reverse the polarisation's sign, as they do in iron.", "In our tests r²SCAN made most magnetic metals' net moments too large, a few by over half. A weak moment can be several times too large, and even a large one may not be real."], "caution": "Some of these results are doubtful; see the notes after them.", "structure": {"cell": {"a": 4.982, "b": 8.441, "c": 8.554}, "sites": [["Hf", "2a", 0, 0, 0], ["Fe", "4h", 0, 0.2584, 0.5], ["Fe", "8k", 0.25, 0.25, 0.25], ["Ga", "4g", 0, 0.3312, 0], ["Ga", "4i", 0, 0, 0.3424], ["Ga", "4j", 0.5, 0, 0.1792]], "relaxed_in": "r²SCAN", "starting_structure": "a calculated one from the Materials Project"}, "values": {"magnetic_order": "ferromagnetic", "kind_of_order_is_decided_in_this_method": true, "net_moment_μB_per_formula_unit": 13.88, "magnetisation_T": 0.9, "site_moments_μB": {"Hf": -0.16, "Fe1": 2.53, "Fe2": 2.53, "Ga1": -0.05, "Ga2": -0.08, "Ga3": -0.08}, "spin_polarisation_at_fermi_level_percent": 42, "with_spin_orbit": {"sizes_of_spin_moments_μB": {"Fe": 2.52}, "net_spin_moment_μB_per_formula_unit": 13.83}, "without_it_on_the_same_k_points": {"sizes_of_spin_moments_μB": {"Fe": 2.52}, "net_spin_moment_μB_per_formula_unit": 13.84}, "list_of_orders": [{"order": "parallel spins", "energy_meV_per_magnetic_atom": 0}, {"order": "spins opposed in none of the Fe1–Fe2 pairs at 2.48 Å and half of the Fe1–Fe1 pairs at 4.08 Å", "energy_meV_per_magnetic_atom": 14.0}, {"order": "spins opposed in none of the Fe1–Fe2 pairs at 2.48 Å and all of the Fe1–Fe1 pairs at 4.08 Å", "energy_meV_per_magnetic_atom": 32}, {"order": "spins opposed in all of the Fe1–Fe2 pairs at 2.48 Å and all of the Fe1–Fe1 pairs at 4.08 Å", "energy_meV_per_magnetic_atom": 345}]}, "ground_state": {"method": "r²SCAN", "program": "dft", "energy_above_hull_meV_per_atom": 0}, "notes_on_the_results": {"notes": ["By their coarse meshes of k-points, the list's energies can be several meV off.", "This is the lowest state found from 13 collinear starts. The list's distances and energies, per Fe, are from rougher runs with fewer k-points, on the structure relaxed from parallel spins. With the two compared states relaxed and with the full k-points, the best other state of short period lies 28 meV per Fe higher. An order that turns over less often, as with two layers up and two down, lies closer to parallel spins, at +11.4 meV per Fe with the full k-points, but isn't counted as the best other state. The list leaves out further states, from +147 up."]}}